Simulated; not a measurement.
{"formula": "CrSbPoO6", "space_group": "P-31c", "property": "relaxed structure and formation energy", "method": {"name": "r²SCAN+U (U = 1 eV on Cr)", "program": "our DFT code", "known_error": "On oxides and halides with a U in our tests, it missed measured formation enthalpies by 0.03 eV per atom and volumes by 1% on average."}, "notes": ["DFT took every step of the relaxation. No distortion of lower symmetry was looked for, except any that an order of spins or orbitals brings, so the crystal may be unstable against one.", "The values with spin–orbit coupling rest on a further run, with no atom moved and the spins started along c. All the others leave it out. In our tests on six compounds, our DFT code and VASP differed by 0.01 eV per atom on average in the coupling's effect on the formation energy.", "The hull is built from a list of measured and predicted phases of these elements, in the same method. Most of those were relaxed by a learned potential and then loosely by DFT, which in a few left the potential's cell as it was.", "The energies of the metals with a U, and of O₂, F₂ and Cl₂, each have a shift that is fitted to measured formation enthalpies.", "The density takes Po's mass number as 209.", "Through its 6 O, Cr shares edges with 3 Sb, and corners with 6 Po. Through its 6 O, Sb shares edges with 3 Cr, and corners with 6 Po. Through its 6 O, Po shares corners with 6 Cr and 6 Sb.", "Our list of phases has no other structure of this formula, so none was compared.", "Nearly all the compounds of Po from which the hull is built are copies of like elements' compounds, so a missing competing phase is likelier than usual.", "Polonium has no stable isotope, so this crystal is radioactive.", "Its gap is called direct or indirect in the zone of the magnetic cell, which is twice as large as the crystal's primitive cell and folds its bands.", "Without spin–orbit coupling, the gap in r²SCAN+U of a compound of Pb, Bi or Po can be far wider than the real one, as it is in PbTe and Bi₂Te₃.", "With spin–orbit coupling a gap in r²SCAN+U is usually too narrow, so it needn't be nearer the real one than the gap without.", "r²SCAN+U can choose the wrong magnetic order, or give one to a crystal that really has none."], "caution": "Some of these results are doubtful; see the notes after them.", "values": {"formation_energy_eV_per_atom": -1.71, "energy_above_hull_meV_per_atom": 17, "band_gap_eV": 2.44, "gap_is_direct": false, "least_direct_gap_eV": 2.48, "density_g_per_cm3": 7.18, "volume_Å3_per_atom": 12.3, "magnetic_order": "antiferromagnetic", "kind_of_order_is_decided_in_this_method": true, "net_moment_μB_per_formula_unit": 0.0, "formation_energy_with_spin_orbit_eV_per_atom": -1.624, "band_gap_with_spin_orbit_eV": 1.94, "dimensions_of_bonding": 3, "is_polar": false, "nearest_neighbours_Å": {"Cr–O": 1.99, "Sb–O": 1.99, "Po–O": 2.26}, "neighbours": {"Cr": "6 O at 1.99 Å [CrO₆ octahedron, angles 82 to 93°]", "Sb": "6 O at 1.99 Å [SbO₆ octahedron, angles 82 to 93°]", "Po": "6 O at 2.26 Å [PoO₆ octahedron]", "O": "1 Sb at 1.99 Å, 1 Cr at 1.99 Å (Sb–O–Cr 98°) and 1 Po at 2.26 Å"}, "shortest_distances_of_other_pairs_Å": {"Cr–Sb": 3.0, "Cr–Po": 3.82, "Sb–Po": 3.82}, "lowest_mixture_of_other_formulas": [{"formula": "CrSbO4", "space_group": "I4_1md", "share_of_atoms": 0.667, "formation_energy_eV_per_atom": -1.996, "structure_is_by_analogy": true}, {"formula": "PoO2", "space_group": "Pbca", "share_of_atoms": 0.333, "formation_energy_eV_per_atom": -1.189, "structure_is_by_analogy": true}], "energy_above_that_mixture_meV_per_atom": 17}, "structure": {"cell": {"a": 5.188, "c": 9.496}, "sites": [["Cr", "2c", "1/3", "2/3", 0.25], ["Sb", "2d", "2/3", "1/3", 0.25], ["Po", "2b", 0, 0, 0], ["O", "12i", -0.0002, 0.3577, 0.1366]], "relaxed_in": "r²SCAN+U (U = 1 eV on Cr)", "before_relaxation": {"source": "a guess, made by putting other elements into another crystal's structure, with its cell estimated from like compounds, by learned potentials and a fit to DFT's volumes", "space_group": "P-31c", "cell": {"a": 5.175, "c": 9.482}, "sites": [["Cr", "2c", "1/3", "2/3", 0.25], ["Sb", "2d", "2/3", "1/3", 0.25], ["Po", "2b", 0, 0, 0], ["O", "12i", 0.0002, 0.3574, 0.139]]}}, "notes_on_the_results": {"notes": ["The formation energy is relative to Cr's fitted energy, rhombohedral Sb, simple cubic Po and O₂'s fitted energy.", "The PoO₂ in the mixture lies 73 meV per atom below a measured form, which is in space group Fm-3m (COD 1534201).", "The relaxed crystal is itself among the listed phases, one built by analogy with a form of CeCrSbO₆.", "Occupations of the d shells' natural orbitals, out of 1 for each spin, with U = 1 eV on Cr: Cr, majority 0.98 × 2, 0.97, 0.30 × 2 and minority 0.24 × 2, 0.09 × 2, 0.08.", "Its band edges weren't searched for again with spin–orbit coupling, so its gap with that may be too wide."]}, "run_times": {"relaxation_and_ground_state": ["Our DFT code, r²SCAN+U single point, 5 runs (18 atoms): from 10 s (48 k-points, light settings) to 36 s (4×4×4 k-mesh, spin-polarised, light settings) on 4 vCPUs, summing to 1.8 min.", "Our DFT code, r²SCAN+U single point, 7 runs (spin-polarised): from 16 s (36 atoms, 24 k-points, light settings) to 51 s (36 atoms, 128 k-points) on 16 vCPUs, summing to 3.0 min.", "Our DFT code, r²SCAN+U relaxation (18 atoms, 48 k-points, spin-polarised, 8 steps): 72 s on 16 vCPUs (Intel Xeon).", "Our DFT code, r²SCAN+U single point with band energies, 4 runs (36 atoms, spin-polarised): from 61 s (16 k-points, bands at 16 k-points) to 2.6 min (128 k-points, bands at 46 k-points) on 16 vCPUs (Intel Xeon), summing to 6.8 min.", "Our DFT code, r²SCAN+U+SOC single point with band energies (36 atoms, 16 k-points, bands at 16 k-points): 8.1 min on 16 vCPUs (Intel Xeon).", "Together these used 5.2 vCPU-hours."]}}